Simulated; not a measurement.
{"formula": "BaTe4Cl6", "space_group": "P-1", "property": "orbital make-up of the electronic states", "method": {"name": "r²SCAN+rVV10, with Löwdin's projections of the states", "program": "our DFT code", "known_error": "In our tests on 61 crystals, our DFT code and VASP agreed within 0.05 eV on a centre and 1 point on a share nine times in ten, but another choice of orbitals often changes a share by 10 to 60% of itself, and typically moves a centre by 0.1 eV, or by 0.3 for an early metal's d and 0.7 for a metal's p."}, "notes": ["Our DFT code projects the states on free atoms' orbitals, made orthogonal by Löwdin's method, and our own script averages over energy, so counts and shares are approximate.", "A shell's centre is the mean energy of the middle 80% of its filled states, over all its element's atoms, and its marks are the means around their 10% and 90% points. Its count includes its share of the bonds, so a formally empty shell has one too.", "Energies are from the valence-band top, and states are counted down to −17 eV. A shell may have gaps between its marks, so its centre is a mean and needn't be a level. Weight in a distant band can pull a mark far out, and the centre too.", "The shares of the highest filled and the lowest empty state are means over any states that are degenerate with them. Those within 0.3 eV can differ, since a flatter band nearby can outweigh that state.", "The rest of the states lies in shells that aren't named, such as most elements' outer s, or in no orbital, as between the atoms. Most metals' empty p shells aren't projected on, so their neighbours' counts and shares take in part of that weight.", "The empty d shell of Ba is projected on for the shares, and not for the counts.", "The d shell of Ba is wide enough to take in part of the neighbours' states, so its weight in the filled states can be too high.", "These states are calculated without spin–orbit coupling, which would split Ba 5p and Te 5p.", "The remaining notes are on the crystal's structure and ground state.", "The gap of a halide in r²SCAN+rVV10 is typically 25 to 35% too narrow, by our tests."], "caution": "The crystal's structure or ground state is in some doubt; see the notes after the results.", "values": {"filled_shells": {"Ba 5p": {"electrons_per_atom": 6.0, "centre_eV": -12.0, "lower_mark_eV": -12.6, "upper_mark_eV": -11.7}, "Te 5s": {"electrons_per_atom": 1.9, "centre_eV": -10.65, "lower_mark_eV": -13.8, "upper_mark_eV": -5.2}, "Te 5p": {"electrons_per_atom": 3.6, "centre_eV": null, "lower_mark_eV": null, "upper_mark_eV": -0.2}, "Cl 3p": {"electrons_per_atom": 5.6, "centre_eV": -2.39, "lower_mark_eV": -4.4, "upper_mark_eV": -1.0}}, "shares_within_0.3_eV_of_the_valence_band_top_percent": {"Te 5p": 80, "Cl 3p": 18, "the rest": 2}, "shares_within_0.3_eV_of_the_conduction_band_bottom_percent": {"Te 5p": 66, "Cl 3p": 23, "Ba 5d": 3, "Te 5s": 2, "the rest": 7}, "shares_of_the_highest_filled_state_percent": {"Te 5p": 82, "Cl 3p": 16, "Ba 5d": 1, "the rest": 1}, "shares_of_the_lowest_empty_state_percent": {"Te 5p": 61, "Cl 3p": 25, "Ba 5d": 5, "Te 5s": 2, "the rest": 8}}, "structure": {"cell": {"a": 6.188, "b": 7.924, "c": 8.524, "alpha": 67.62, "beta": 71.32, "gamma": 79.96}, "sites": [["Ba", "1a", 0, 0, 0], ["Te", "2i", 0.2354, 0.6709, 0.4885], ["Te", "2i", 0.4262, 0.3927, 0.3487], ["Cl", "2i", 0.0187, 0.5785, 0.1994], ["Cl", "2i", 0.1747, 0.9356, 0.6589], ["Cl", "2i", 0.4173, 0.911, 0.2029]], "relaxed_in": "r²SCAN+rVV10", "starting_structure": "a calculated one from the Alexandria database"}, "ground_state": {"method": "r²SCAN+rVV10", "program": "our DFT code", "energy_above_hull_meV_per_atom": 113, "magnetic_order": "none"}, "notes_on_the_results": {"notes": ["Part of Te 5p lies far down, among the s bands, which pull its lower mark down to −7.6 eV, and can pull its centre too, which comes out at −2.78 eV, so neither is given as a value.", "The highest energy at which Ba 5p holds most of the states is −11.75 eV, and the next band begins 0.30 eV above that.", "The remaining notes are on the crystal's structure and ground state.", "The crystal's relaxation moved far from the starting structure."]}, "run_times": {"this_property": ["Our DFT code, r²SCAN+rVV10 single point with density of states, 2 runs (11 atoms, 80 k-points, 640-point k-mesh for the density of states): 73 to 85 s each on 16 vCPUs (Intel Xeon).", "Of these, the runs added for the analysis of the shells (methods run: r²SCAN+rVV10) used 19 vCPU-minutes.", "Of these, the runs added for the analysis of the band edges (methods run: r²SCAN+rVV10) used 23 vCPU-minutes.", "A calculation may also rest on runs that weren't added for it."]}}